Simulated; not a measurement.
{"series": "Core levels after adsorption of the compounds MF4 on Ru(0001), with a quarter layer of O in hcp hollows (2×2)", "what_changes": "the central atom M", "about": "These values are gathered from the members' own records, and the series may have further members that aren't given here. A pair of members is compared in the methods that have both. The methods disagree on it if two put it in opposite orders, each by more than any stated margin, and it's otherwise too close to tell if one is within that margin. Signs are counted likewise. A percentage is null where the mean size is within the margin. Agreement between methods doesn't show that they're right.", "quantities": [{"quantity": "shift of the named atom's line from the free molecule's, in eV", "methods_and_checks": ["Plane-wave PAW DFT in VASP 6.6.1, as the difference of total energies with and without a core hole, corrected on a surface for the hole's periodic images. Each functional takes the same structure, which r²SCAN+rVV10 in our DFT code relaxed, mostly from a learned potential's proposal. Each element's binding energies are tied to one measured line, so the functionals' agreement on their size shows little, and it's their changes between members that test them. The runs have a frozen core, and on our test molecules r²SCAN's 2p shifts of Al, Si, P and S were on average 6 to 7% larger than all-electron PySCF's, by up to 0.6 eV, and some metals' were off by as large a share or more. A small shift whose initial- and final-state parts nearly cancel can be off by a larger one. A member with unlike atoms of an element gives the sort that its note names. Unless the quantity names an element, that atom can be of another element from one member to the next, as the one that binds comes first. Outside metals each face has its own zero, its vacuum level, so a change of binding energy between faces includes that of their potentials, and spectra wouldn't show it as it stands. Members can differ in their site and coverage, and their own records have the known errors."], "members": [{"member": "SF4", "note": "2p3/2 of S in SF4, bonded to 4 F, and to 2 Ru of the surface; counted from free SF4's S bonded to 4 F; its sort is unchecked against measurements", "r²SCAN": -5.48, "RPBE": -5.41, "PBEsol": -5.19}, {"member": "TiF4", "note": "2p3/2 of Ti in TiF4, bonded to 4 F, and to O of the surface; counted from free TiF4's Ti bonded to 4 F; its own record has a doubt; its sort is unchecked against measurements. The runs have no spin, and for such a Ti cases with and without spin compare poorly.", "RPBE": -5.46, "PBEsol": -5.26}, {"member": "HfF4", "note": "4f7/2 of Hf in HfF4, bonded to 4 F, and to O of the surface; counted from free HfF4's Hf bonded to 4 F; its sort is unchecked against measurements", "r²SCAN": -3.49, "RPBE": -3.46, "PBEsol": -3.38}]}, {"quantity": "F 1s binding energy from the Fermi level, in eV", "methods_and_checks": ["Plane-wave PAW DFT in VASP 6.6.1, as the difference of total energies with and without a core hole, corrected on a surface for the hole's periodic images. Each functional takes the same structure, which r²SCAN+rVV10 in our DFT code relaxed, mostly from a learned potential's proposal. Each element's binding energies are tied to one measured line, so the functionals' agreement on their size shows little, and it's their changes between members that test them. The runs have a frozen core, and on our test molecules r²SCAN's 2p shifts of Al, Si, P and S were on average 6 to 7% larger than all-electron PySCF's, by up to 0.6 eV, and some metals' were off by as large a share or more. A small shift whose initial- and final-state parts nearly cancel can be off by a larger one. A member with unlike atoms of an element gives the sort that its note names. Unless the quantity names an element, that atom can be of another element from one member to the next, as the one that binds comes first. Outside metals each face has its own zero, its vacuum level, so a change of binding energy between faces includes that of their potentials, and spectra wouldn't show it as it stands. Members can differ in their site and coverage, and their own records have the known errors."], "members": [{"member": "SF4", "note": "1s of F in SF4, bonded to S, and to Ru of the surface; its sort is unchecked against measurements", "r²SCAN": 683.88, "RPBE": 683.83, "PBEsol": 683.93}, {"member": "TiF4", "note": "1s of F in TiF4, bonded to Ti, and to Ru of the surface; its sort is unchecked against measurements", "r²SCAN": 683.75, "RPBE": 683.67, "PBEsol": 683.78}, {"member": "HfF4", "note": "1s of F in HfF4, bonded to Hf, and to Ru of the surface; its sort is unchecked against measurements", "r²SCAN": 684.03, "RPBE": 683.97, "PBEsol": 684.03}], "agreement": {"margin": 0.1, "all methods": {"on_each_member's_sign": {"agree": 3, "disagree": 0}, "on_each_pair's_order": {"agree": 2, "disagree": 0, "too_close_to_tell": 1}}, "RPBE against r²SCAN": {"on_each_member's_sign": {"agree": 3, "disagree": 0}, "on_each_pair's_order": {"agree": 3, "disagree": 0}, "mean_difference": -0.0633, "mean_absolute_difference_as_percent_of_the_mean_size": 0.0, "mean_absolute_difference_in_changes_between_members_as_percent_of_their_mean_size": 10.7}, "PBEsol against r²SCAN": {"on_each_member's_sign": {"agree": 3, "disagree": 0}, "on_each_pair's_order": {"agree": 2, "disagree": 0, "too_close_to_tell": 1}, "mean_difference": 0.0267, "mean_absolute_difference_as_percent_of_the_mean_size": 0.0, "mean_absolute_difference_in_changes_between_members_as_percent_of_their_mean_size": 17.9}}}, {"quantity": "shift from the substrate's own line, of a surface atom that the species has changed, in eV", "methods_and_checks": ["Plane-wave PAW DFT in VASP 6.6.1, as the difference of total energies with and without a core hole, corrected on a surface for the hole's periodic images. Each functional takes the same structure, which r²SCAN+rVV10 in our DFT code relaxed, mostly from a learned potential's proposal. Each element's binding energies are tied to one measured line, so the functionals' agreement on their size shows little, and it's their changes between members that test them. The runs have a frozen core, and on our test molecules r²SCAN's 2p shifts of Al, Si, P and S were on average 6 to 7% larger than all-electron PySCF's, by up to 0.6 eV, and some metals' were off by as large a share or more. A small shift whose initial- and final-state parts nearly cancel can be off by a larger one. A member with unlike atoms of an element gives the sort that its note names. Unless the quantity names an element, that atom can be of another element from one member to the next, as the one that binds comes first. Outside metals each face has its own zero, its vacuum level, so a change of binding energy between faces includes that of their potentials, and spectra wouldn't show it as it stands. Members can differ in their site and coverage, and their own records have the known errors."], "members": [{"member": "SF4", "note": "3d5/2 of surface Ru bonded to 9 Ru, and to F of the species; its sort is unchecked against measurements", "r²SCAN": -0.43, "RPBE": -0.4, "PBEsol": -0.37}, {"member": "TiF4", "note": "3d5/2 of surface Ru bonded to 9 Ru, and to F of the species; its sort is unchecked against measurements", "r²SCAN": -0.22, "RPBE": -0.21, "PBEsol": -0.18}, {"member": "HfF4", "note": "3d5/2 of surface Ru bonded to 9 Ru, and to F of the species; its sort is unchecked against measurements", "r²SCAN": -0.35, "RPBE": -0.33, "PBEsol": -0.3}], "agreement": {"margin": 0.1, "all methods": {"on_each_member's_sign": {"agree": 3, "disagree": 0}, "on_each_pair's_order": {"agree": 2, "disagree": 0, "too_close_to_tell": 1}}, "RPBE against r²SCAN": {"on_each_member's_sign": {"agree": 3, "disagree": 0}, "on_each_pair's_order": {"agree": 2, "disagree": 0, "too_close_to_tell": 1}, "mean_difference": 0.02, "mean_absolute_difference_as_percent_of_the_mean_size": 6.0, "mean_absolute_difference_in_changes_between_members_as_percent_of_their_mean_size": 9.5}, "PBEsol against r²SCAN": {"on_each_member's_sign": {"agree": 3, "disagree": 0}, "on_each_pair's_order": {"agree": 2, "disagree": 0, "too_close_to_tell": 1}, "mean_difference": 0.05, "mean_absolute_difference_as_percent_of_the_mean_size": 15.0, "mean_absolute_difference_in_changes_between_members_as_percent_of_their_mean_size": 9.5}}}]}